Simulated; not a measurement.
{"material": "amorphous Ge₃₁As₁₄Si₁₄Se₃₂.₈S₈.₂", "family": "chalcogenide glasses", "design": {"Ge": 31, "As": 14, "Sb": 0, "Si": 14, "Ga": 0, "chalcogens": {"Se": 80, "S": 20}}, "nominal_atomic_percent": {"Ge": 31, "As": 14, "Si": 14, "Se": 32.8, "S": 8.2}, "method": "A learned potential (a NEP fitted to r²SCAN-D3) cooled 16 melts of about 400 atoms from 1400 K at 0.5 K/ps in LAMMPS. The melts were cooled under 0.1 GPa, which was then released. The densities and neighbours are the potential's, at 300 K, over the 16 that stayed amorphous. The mean coordination counts an atom's neighbours, which lie within 1.18 times the sum of the covalent radii. The neighbours are counted in the same way. The rest are means over small cells, which the potential quenched faster. r²SCAN-D3 in the DFT code relaxed the atoms without spin, in a cell whose volume the potential had set, and HSE06 was run on the result. A gap lies between a cell's highest filled and lowest empty levels at Γ. The gap without tail states leaves about four orbitals per hundred atoms out of each band. The formation energy is from the elements' crystals, with no correction. The quench is many orders of magnitude faster than any real melt's, and the glass has no hydrogen or pores, so a deposited film may be denser or lighter. This composition may crystallise or unmix when it is really melted. In tests r²SCAN-D3 lowered the potential's resting cells by 20 to 75 meV/atom, so the potential's structures are approximate.", "check_against_measurements": {"summary": "This method's density was compared with 44 bulk chalcogenide glasses. It was 5% low on average and 12% low at worst, and a change between any two was off by 4.4% (root mean square). Between like glasses of one series it did no better than keeping the volume of an atom constant. The error follows the composition, for a reason that is unchecked. Ge–As–Se glasses with at most 25% Ge and at least 60% Se were 6 to 10% too light and GeS₂ 12%, while selenides with 33 to 40% Ge were within 2%, glasses with Ga within about 3%, and tellurides 0 to 5% too light. The number density is the same quantity over the known mean mass, so it has the same errors. No deposited film was compared, and nor was any gap, formation energy or coordination number.", "properties": {"density": {"bar": "met", "least_change_taken_as_resolved": "13%"}, "number density": {"bar": "met", "least_change_taken_as_resolved": "13%"}}}, "density_g_per_cm3": {"mean": 4.017, "standard_error": 0.012}, "atoms_per_nm3": {"mean": 36.956, "standard_error": 0.114}, "mean_coordination": {"mean": 3.037, "standard_error": 0.004}, "formation_energy_ev_per_atom": {"mean": -0.144, "standard_error": 0.002}, "r2scan_gap_ev": {"mean": 0.708, "standard_error": 0.065}, "r2scan_gap_without_tail_states_ev": {"mean": 1.506, "standard_error": 0.053}, "hse06_gap_ev": {"mean": 0.985, "standard_error": 0.084}, "hse06_gap_without_tail_states_ev": {"mean": 1.901, "standard_error": 0.06}, "each_glass_density_g_per_cm3": [3.925, 4.007, 4.062, 4.013, 4.044, 3.941, 4.016, 4.039, 4.06, 3.961, 4.101, 3.967, 4.047, 4.013, 4.002, 4.08], "neighbours": {"As": {"As": {"number": 0.761, "distance_angstrom": 2.486}, "Ge": {"number": 1.642, "distance_angstrom": 2.51}, "Si": {"number": 0.609, "distance_angstrom": 2.394}, "S": {"number": 0.002, "distance_angstrom": 2.274}, "Se": {"number": 0.105, "distance_angstrom": 2.45}}, "Ge": {"As": {"number": 0.741, "distance_angstrom": 2.51}, "Ge": {"number": 1.452, "distance_angstrom": 2.522}, "Si": {"number": 0.116, "distance_angstrom": 2.43}, "S": {"number": 0.149, "distance_angstrom": 2.337}, "Se": {"number": 1.272, "distance_angstrom": 2.483}}, "Si": {"As": {"number": 0.609, "distance_angstrom": 2.394}, "Ge": {"number": 0.257, "distance_angstrom": 2.43}, "Si": {"number": 0.074, "distance_angstrom": 2.346}, "S": {"number": 0.867, "distance_angstrom": 2.144}, "Se": {"number": 2.194, "distance_angstrom": 2.298}}, "S": {"As": {"number": 0.004, "distance_angstrom": 2.274}, "Ge": {"number": 0.562, "distance_angstrom": 2.337}, "Si": {"number": 1.48, "distance_angstrom": 2.144}}, "Se": {"As": {"number": 0.045, "distance_angstrom": 2.45}, "Ge": {"number": 1.202, "distance_angstrom": 2.483}, "Si": {"number": 0.937, "distance_angstrom": 2.298}}}, "small_cells": {"asked": 6, "relaxed": 6, "with_hse06": 6, "whose_relaxation_ended_early": 0, "with_crystalline_order": 0}, "run_times": ["a learned potential's quench at 0.5 K/ps in LAMMPS, 4 melts to a run, 4 runs (399 to 400 atoms): 8,954 to 9,007 s each on 4 vCPUs (AMD EPYC).", "a learned potential's quench of 6 small cells in LAMMPS (82 atoms): 192 s on 4 vCPUs (Intel Xeon).", "r²SCAN-D3 relaxation, 6 runs (76 to 82 atoms): 115 to 324 s each on 16 vCPUs (AMD EPYC, Intel Xeon).", "r²SCAN-D3 single point, 6 runs (76 to 82 atoms): 9 to 24 s each on 16 vCPUs (AMD EPYC, Intel Xeon).", "HSE06 single point, 6 runs (76 to 82 atoms): 29 to 40 s each on 16 vCPUs (AMD EPYC, Intel Xeon)."]}